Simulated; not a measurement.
{"formula": "Ba2LaInSe4", "space_group": "P2/m", "property": "relaxed structure and formation energy", "method": {"name": "r²SCAN+rVV10", "program": "dft"}, "notes": ["A learned potential took the relaxation's first steps, and DFT finished it. No distortion of lower symmetry was looked for, except any that an order of spins or orbitals brings, so the crystal may be unstable against one.", "The hull is built from a list of measured and predicted phases of these elements, in the same method. Most of those were relaxed by a learned potential and then loosely by DFT, which in a few left the potential's cell as it was.", "A label such as Ba1 counts that element's sites, in the structure's order.", "The formation energy is relative to bcc Ba, double hcp La, fcc In and trigonal Se.", "Our list of phases has no other structure of this formula, so none was compared."], "caution": "Some of these results are doubtful; see the notes after them.", "values": {"formation_energy_eV_per_atom": -1.915, "energy_above_hull_meV_per_atom": 115, "cohesive_energy_eV_per_atom": 4.68, "band_gap_eV": 0.22, "gap_is_direct": false, "least_direct_gap_eV": 0.85, "density_g_per_cm3": 5.29, "volume_Å3_per_atom": 33.1, "magnetic_order": "none", "dimensions_of_bonding": 3, "is_polar": false, "nearest_neighbours_Å": {"La–Se": 3.01, "Ba–Se": 3.2, "In–Se": 3.2}, "neighbours": {"Ba1": "6 Se (2 at 3.20 and 4 at 3.21 Å) [BaSe₆ octahedron, angles 86 to 94°]", "Ba2": "6 Se (4 at 3.35 and 2 at 3.39 Å) [BaSe₆ octahedron, angles 85 to 95°]", "La": "6 Se (2 at 3.01 and 4 at 3.10 Å) [LaSe₆ octahedron, angles 86 to 94°]", "In": "6 Se (2 at 3.20 and 4 at 3.24 Å) [InSe₆ octahedron, angles 82 to 98°]", "Se1": "2 La at 3.10 Å, 1 In at 3.20 Å and 3 Ba (1 at 3.20 and 2 at 3.35 Å)", "Se2": "1 La at 3.01 Å, 3 Ba (2 at 3.21 and 1 at 3.39 Å) and 2 In at 3.24 Å"}, "lowest_mixture_of_other_formulas": [{"formula": "Ba3LaInSe6", "space_group": "R-3c", "share_of_atoms": 0.458, "formation_energy_eV_per_atom": -2.041, "structure_is_by_analogy": true}, {"formula": "BaLa2Se4", "space_group": "I-42d", "share_of_atoms": 0.292, "formation_energy_eV_per_atom": -2.383, "structure_is_from": "the Materials Project"}, {"formula": "BaSe", "space_group": "Fm-3m", "share_of_atoms": 0.167, "formation_energy_eV_per_atom": -2.395, "structure_is_from": "the Materials Project"}, {"formula": "In", "share_of_atoms": 0.083}], "energy_above_that_mixture_meV_per_atom": 115}, "structure": {"cell": {"a": 7.658, "b": 4.544, "c": 8.048, "beta": 108.99}, "sites": [["Ba", "1a", 0, 0, 0], ["Ba", "1f", 0, 0.5, 0.5], ["La", "1e", 0.5, 0.5, 0], ["In", "1g", 0.5, 0, 0.5], ["Se", "2m", 0.2703, 0, 0.7685], ["Se", "2n", 0.264, 0.5, 0.2341]], "relaxed_in": "r²SCAN+rVV10", "before_relaxation": {"source": "a calculated one from the Alexandria database", "space_group": "P2/m", "cell": {"a": 7.752, "b": 4.593, "c": 8.108, "beta": 108.95}, "sites": [["Ba", "1a", 0, 0, 0], ["Ba", "1f", 0, 0.5, 0.5], ["La", "1e", 0.5, 0.5, 0], ["In", "1g", 0.5, 0, 0.5], ["Se", "2m", 0.2714, 0, 0.7697], ["Se", "2n", 0.2649, 0.5, 0.2326]]}}, "notes_on_the_results": {"notes": ["With a gap as narrow as this crystal's, r²SCAN+rVV10 can put the wrong valley lowest, as it does in Ge.", "Through its 6 Se, Ba1 shares edges with 6 Ba, 4 La and 2 In, and corners with 6 In. Through its 6 Se, Ba2 shares edges with 6 Ba, 2 La and 4 In, and corners with 6 La. Through its 6 Se, La shares edges with 6 Ba, 2 La and 4 In, and corners with 6 Ba. Through its 6 Se, In shares edges with 6 Ba, 4 La and 2 In, and corners with 6 Ba.", "No moments survive from a start with parallel spins.", "The band gap is indirect, from the zone-boundary point k = (0, 0, 0.5) to Γ. The least direct gap lies at a point near k = (0.18, 0, −0.41). Here k is in the reciprocal axes of the conventional cell.", "In r²SCAN+rVV10, a gap as narrow as this crystal's is often half the real one, or less."], "on_the_method": {"known_error": "On compounds with a large volume per atom in our tests, it missed measured formation enthalpies by 0.06 eV per atom and volumes by 1.7% on average. Its competing phases and elements may have used any of our builds. Put on one zero, their energies agreed within 0.13 meV per atom in nine of ten, but about one magnetic run in fifty ended in another state."}}, "run_times": {"relaxation_and_ground_state": ["The learned potential PET-MAD, first guess at the structure, which DFT may not use (8 atoms): 19 s on 4 vCPUs (AMD EPYC).", "r²SCAN+rVV10 single point, 3 runs (8 atoms): from 8 s (50 k-points, light settings) to 13 s (50 k-points, spin-polarised, light settings) on 4 vCPUs (AMD EPYC), summing to 34 s.", "r²SCAN+rVV10 single point (8 atoms, 192 k-points): 7 s on 16 vCPUs (AMD EPYC).", "r²SCAN+rVV10 relaxation, 2 runs (8 atoms): 12 s (80 k-points, 6 steps) and 12 s (144 k-points, 2 steps) on 16 vCPUs (AMD EPYC).", "r²SCAN+rVV10 single point with band energies, 2 runs (8 atoms, 96 k-points): 10 s (bands at 163 k-points) and 10 s (bands at 42 k-points) on 16 vCPUs (AMD EPYC).", "r²SCAN+rVV10 single point with band energies (8 atoms, 96 k-points, bands at 11 k-points): 14 s on 4 vCPUs (AMD EPYC).", "Together these used 18 vCPU-minutes."]}}